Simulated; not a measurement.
{"material": "amorphous SiO₂/largely crystalline HfO₂ with an oxide layer of La, at 3.6×10¹⁴ cations/cm²", "family": "thinner and thicker dipole layers between amorphous silica and largely crystalline hafnia", "design": {"dopant": "La", "codopant": null, "share": 50, "cations": 4}, "added_cations_1e14_per_cm2": {"La": 3.63}, "method": "Learned potentials made this structure. NEP89 quenched the two films, and PET-MAD relaxed them, and then, with every mass set to 25 u, melted the middle of the stack at 5000 K, held it at 3200 K for 4.5 ps, cooled it to 1400 K in 9 ps and then to 100 K, and relaxed it. r²SCAN at 500 eV (PAW, Γ point, dipole correction) then relaxed it for up to 12 steps, towards 0.12 eV/Å. Atoms tagged 0 stayed where the potentials put them, and those tagged 2 moved as one body. The undoped stacks' and crystalline oxides' values were calculated beforehand in the DFT code, with the same PAW files. A threshold shift is the vacuum step of a blank, which is the same stack with a layer of HfO₂, less this stack's. The blank's layer has as many cations as this one. What HSE06 adds to the blank is taken from a blank with eight. No cell was tested for whether bonds still join the silica to the hafnia.", "check_against_measurements": "At this dose the method failed its check. With La, Al and Y, mean shifts from the blank were 0.165 V off, where predicting no shift gives 0.166, though the three came out in the measured order. From the stack with no layer, which wasn't the check's zero, they were 0.05 V off. The measured values were interpolated or scaled from other doses, and the other elements and quantities are unchecked at this one. Measured with La alone, in other stacks: −55 mV for each 10¹⁴/cm² (Suarez-Segovia et al., IEEE Electron Device Letters), and −0.35 V from a cap of unknown dose (Sato et al., VLSI Symposium 2008).", "limits": "There is no silicon channel, gate metal or fixed charge, and the layer was put at the interface by hand. The potentials have no explicit long-range electrostatics. PET-MAD's energies favour large dipoles more than r²SCAN's do, so it probably exaggerates differences between layers. The slab's free faces can set its gap. The melt's height is fixed by an assumed volume for each oxide, which the added thickness mostly repeats.", "note": "This is one small glass. Its step scatters from glass to glass by 0.6 to 1.2 V, depending on the layer, so only the mean of many is a prediction. A state's shares are as the DFT code divides it among the atoms, and another division would give other shares.", "zero_of_the_shifts": "The blank only adds HfO₂ to HfO₂, which should shift nothing, yet its vacuum step lies 0.21 ± 0.05 V from that of the stack with no layer, for an unknown cause. So the zero of these shifts is unsure by about that much, and those from the blank were mostly more negative than the measured ones.", "threshold_shift_of_all_cells_V": {"mean": -0.358, "standard_error": 0.069, "cells": 128, "mean_from_the_stack_with_no_layer": -0.145}, "r2SCAN": {"vacuum_step_hafnia_less_silica_eV": -1.347, "slab_gap_eV": 4.23, "highest_filled_state_shares": {"Si": 0.0, "O": 0.94, "Hf": 0.05, "La": 0.0}, "lowest_empty_state_shares": {"Si": 0.01, "O": 0.4, "Hf": 0.57, "La": 0.03}, "threshold_shift_V": 0.165, "largest_force_left_eV_per_angstrom": 0.106, "dopants": {"La": {"effective_coordination_number": 4.94, "oxygen_bond_angstrom": 2.409, "share_of_its_oxygens_on_Si": 0.63, "share_of_its_oxygens_on_Hf": 0.53}}, "Si_O_Si_bridges": 37, "oxygens_on_one_Si": 22, "O_O_bonds": 0}, "structure_from_the_learned_potentials": {"cell_angstrom": [10.5, 10.5, 28.0], "elements": "Si Si O O O Si O Si Si O O Si O O Si O O O O O O Si O O Si Si Si Si O O O Si O O O O Si O Si O O O O O Si O O O Si O O Si O Si O O Si O O O Si O Si O O O O O Si O Si O O O O Hf O Hf O Hf O O Hf O Hf Hf O O Hf O O O Hf O Hf O Hf O O O Hf O Hf O Hf Hf O Hf O O O O O O O O O O O O Hf O O O O Hf Hf O O Hf O O O Hf Hf Hf O Hf O O Hf O O O O O La La O O O O La La", "tags": "0110110001000111101101101011110110011101111111001001001110100000110001002121111122221222211212122111112211122121112121212212121212222122211122111111111111", "positions_angstrom": [[5.265, 9.789, 6.182], [7.354, 5.873, 9.196], [4.355, 6.265, 14.438], [4.364, 3.748, 6.587], [8.409, 5.406, 10.332], [2.092, 3.568, 18.077], [2.082, 4.79, 7.237], [4.171, 7.804, 8.195], [0.012, 1.104, 6.909], [2.692, 10.484, 12.773], [4.382, 6.175, 7.914], [0.307, 8.926, 5.917], [2.952, 1.602, 7.392], [1.621, 8.308, 11.153], [0.088, 7.763, 10.918], [5.778, 3.334, 10.947], [7.02, 7.231, 12.287], [5.263, 8.869, 7.559], [5.605, 7.008, 19.031], [1.02, 1.611, 11.608], [6.665, 4.502, 8.707], [3.153, 7.604, 11.14], [1.796, 2.937, 9.111], [0.81, 10.486, 6.02], [0.157, 2.731, 12.422], [8.231, 9.89, 6.154], [4.122, 7.559, 15.322], [6.071, 7.95, 11.143], [7.361, 9.592, 17.309], [1.062, 3.449, 13.525], [0.596, 0.721, 8.407], [8.252, 7.969, 13.065], [5.395, 8.613, 15.3], [3.448, 6.298, 5.546], [4.139, 8.991, 5.256], [4.582, 8.096, 11.888], [2.554, 1.074, 11.613], [7.689, 2.098, 9.72], [2.056, 1.378, 8.725], [0.31, 6.188, 10.68], [9.601, 8.345, 9.7], [7.403, 0.869, 15.286], [6.273, 6.923, 9.842], [8.747, 5.439, 16.962], [9.942, 4.904, 10.218], [3.62, 2.311, 12.016], [1.498, 8.148, 5.126], [10.365, 4.466, 8.714], [5.953, 3.217, 17.962], [6.758, 9.815, 5.495], [2.825, 8.132, 7.337], [6.432, 3.062, 9.473], [8.307, 6.558, 8.007], [2.994, 7.885, 5.729], [3.706, 8.012, 9.678], [2.773, 0.674, 10.019], [5.255, 2.59, 12.285], [8.932, 0.849, 6.546], [9.317, 1.914, 12.947], [9.318, 9.075, 5.228], [3.603, 5.219, 6.807], [0.397, 2.699, 6.798], [4.455, 2.186, 7.193], [5.073, 0.924, 6.356], [5.298, 3.708, 13.456], [10.123, 3.733, 11.278], [5.297, 2.321, 8.592], [10.45, 8.149, 7.336], [1.056, 3.74, 7.907], [2.968, 6.09, 11.617], [9.045, 8.014, 8.165], [8.076, 9.159, 7.587], [2.119, 5.736, 22.814], [6.177, 4.034, 16.623], [9.115, 5.735, 22.811], [5.725, 8.451, 17.59], [2.194, 0.343, 16.894], [3.867, 5.865, 18.676], [2.701, 8.457, 15.237], [7.383, 0.489, 18.725], [9.108, 2.926, 22.87], [2.114, 0.485, 22.82], [0.366, 1.777, 22.448], [0.37, 0.523, 20.865], [9.137, 3.512, 17.3], [9.122, 9.614, 21.351], [9.12, 0.486, 22.822], [0.365, 3.25, 21.062], [3.867, 7.025, 22.446], [2.072, 2.056, 18.664], [5.671, 4.385, 19.112], [5.617, 8.175, 22.874], [7.532, 6.014, 18.674], [5.612, 0.485, 22.807], [2.051, 8.458, 17.428], [7.375, 0.518, 20.864], [2.118, 4.363, 21.343], [9.093, 4.542, 19.222], [2.071, 4.643, 19.322], [0.439, 0.375, 14.726], [6.02, 10.477, 14.299], [2.051, 9.807, 19.221], [9.112, 4.36, 21.345], [7.353, 5.772, 20.864], [0.284, 5.954, 18.663], [3.655, 0.53, 18.584], [9.647, 8.161, 12.199], [5.61, 4.365, 21.347], [2.119, 2.927, 22.871], [9.117, 7.182, 18.866], [2.117, 8.177, 22.872], [8.505, 7.014, 14.336], [0.235, 9.336, 17.365], [8.787, 3.348, 15.347], [7.372, 8.496, 21.062], [9.149, 10.314, 19.241], [5.612, 5.733, 22.825], [0.708, 6.898, 16.947], [3.855, 0.516, 20.859], [3.391, 4.218, 17.376], [5.618, 9.607, 21.343], [5.61, 2.925, 22.871], [2.233, 7.07, 18.919], [3.868, 8.492, 21.054], [5.056, 1.891, 18.105], [3.862, 1.776, 22.44], [9.265, 1.442, 14.943], [3.864, 3.24, 21.046], [6.076, 1.202, 12.596], [7.366, 7.025, 22.448], [0.37, 8.496, 21.052], [0.372, 5.773, 20.859], [7.36, 3.245, 21.052], [0.447, 0.47, 18.44], [0.37, 7.029, 22.442], [2.119, 9.613, 21.345], [3.871, 5.769, 20.862], [2.401, 10.479, 14.82], [4.286, 0.681, 14.888], [7.759, 9.482, 13.419], [7.363, 1.779, 22.442], [9.122, 8.175, 22.874], [5.665, 9.957, 19.219], [7.469, 2.508, 18.23], [6.908, 6.94, 16.892], [0.632, 4.023, 17.479], [8.15, 0.452, 11.141], [9.104, 7.945, 16.422], [9.814, 1.555, 17.106], [3.963, 9.378, 17.534], [6.673, 9.372, 10.732], [3.995, 7.021, 16.904], [6.906, 5.166, 14.87], [3.064, 4.646, 13.274]]}, "structure_after_r2SCAN": {"cell_angstrom": [10.5, 10.5, 28.0], "elements": "Si Si O O O Si O Si Si O O Si O O Si O O O O O O Si O O Si Si Si Si O O O Si O O O O Si O Si O O O O O Si O O O Si O O Si O Si O O Si O O O Si O Si O O O O O Si O Si O O O O Hf O Hf O Hf O O Hf O Hf Hf O O Hf O O O Hf O Hf O Hf O O O Hf O Hf O Hf Hf O Hf O O O O O O O O O O O O Hf O O O O Hf Hf O O Hf O O O Hf Hf Hf O Hf O O Hf O O O O O La La O O O O La La", "tags": "0110110001000111101101101011110110011101111111001001001110100000110001002121111122221222211212122111112211122121112121212212121212222122211122111111111111", "positions_angstrom": [[5.265, 9.789, 6.182], [7.372, 5.86, 9.202], [4.486, 6.394, 14.388], [4.364, 3.748, 6.587], [8.426, 5.384, 10.34], [2.257, 3.77, 18.003], [2.082, 4.79, 7.237], [4.171, 7.804, 8.195], [0.012, 1.104, 6.909], [2.862, 10.513, 12.718], [4.382, 6.175, 7.914], [0.307, 8.926, 5.917], [2.952, 1.602, 7.392], [1.652, 8.351, 11.148], [0.124, 7.815, 10.883], [5.902, 3.344, 10.919], [7.078, 7.245, 12.294], [5.263, 8.869, 7.559], [5.76, 7.205, 18.981], [1.146, 1.639, 11.57], [6.665, 4.502, 8.707], [3.176, 7.622, 11.145], [1.795, 2.936, 9.11], [0.81, 10.486, 6.02], [0.275, 2.748, 12.372], [8.231, 9.89, 6.154], [4.258, 7.698, 15.264], [6.108, 7.943, 11.146], [7.504, 9.793, 17.236], [1.159, 3.442, 13.512], [0.596, 0.721, 8.407], [8.312, 8.029, 13.026], [5.522, 8.76, 15.244], [3.448, 6.298, 5.546], [4.139, 8.991, 5.256], [4.62, 8.081, 11.872], [2.679, 1.104, 11.566], [7.739, 2.079, 9.612], [2.056, 1.378, 8.725], [0.32, 6.244, 10.625], [9.611, 8.384, 9.684], [7.613, 1.013, 15.201], [6.298, 6.905, 9.86], [8.924, 5.641, 16.896], [9.975, 4.936, 10.208], [3.727, 2.352, 11.966], [1.498, 8.148, 5.126], [10.365, 4.466, 8.714], [6.124, 3.411, 17.885], [6.758, 9.815, 5.495], [2.825, 8.132, 7.337], [6.475, 3.045, 9.427], [8.307, 6.558, 8.007], [2.994, 7.885, 5.729], [3.711, 8.009, 9.675], [2.841, 0.683, 9.978], [5.35, 2.636, 12.255], [8.932, 0.849, 6.546], [9.423, 1.946, 12.871], [9.318, 9.075, 5.228], [3.603, 5.219, 6.807], [0.397, 2.699, 6.798], [4.455, 2.186, 7.193], [5.073, 0.924, 6.356], [5.396, 3.765, 13.413], [10.235, 3.794, 11.279], [5.297, 2.321, 8.592], [10.45, 8.149, 7.336], [1.056, 3.74, 7.907], [2.956, 6.12, 11.641], [9.045, 8.014, 8.165], [8.076, 9.159, 7.587], [2.272, 5.972, 22.743], [6.312, 4.207, 16.531], [9.268, 5.972, 22.74], [5.882, 8.632, 17.532], [2.357, 0.502, 16.83], [4.025, 6.066, 18.608], [2.846, 8.604, 15.189], [7.519, 0.699, 18.645], [9.261, 3.162, 22.799], [2.267, 0.721, 22.749], [0.519, 2.013, 22.377], [0.523, 0.76, 20.794], [9.318, 3.72, 17.211], [9.274, 9.851, 21.28], [9.273, 0.723, 22.751], [0.518, 3.486, 20.991], [4.02, 7.262, 22.376], [2.241, 2.258, 18.58], [5.857, 4.586, 19.03], [5.769, 8.412, 22.803], [7.692, 6.206, 18.609], [5.765, 0.721, 22.736], [2.192, 8.657, 17.37], [7.528, 0.754, 20.793], [2.271, 4.599, 21.272], [9.264, 4.738, 19.148], [2.224, 4.841, 19.249], [0.62, 0.531, 14.659], [6.17, 10.614, 14.294], [2.205, 10.029, 19.16], [9.265, 4.597, 21.274], [7.506, 6.008, 20.794], [0.445, 6.154, 18.592], [3.816, 0.714, 18.506], [9.692, 8.236, 12.159], [5.763, 4.601, 21.276], [2.272, 3.164, 22.8], [9.277, 7.375, 18.805], [2.27, 8.414, 22.802], [8.638, 7.09, 14.289], [0.378, 9.526, 17.322], [8.95, 3.538, 15.262], [7.524, 8.732, 20.991], [9.288, 10.55, 19.168], [5.765, 5.97, 22.754], [0.867, 7.088, 16.875], [4.008, 0.752, 20.788], [3.569, 4.405, 17.32], [5.771, 9.843, 21.272], [5.762, 3.162, 22.8], [2.39, 7.272, 18.856], [4.021, 8.728, 20.983], [5.242, 2.077, 18.058], [4.015, 2.012, 22.37], [9.458, 1.626, 14.892], [4.017, 3.476, 20.975], [6.188, 1.261, 12.562], [7.519, 7.261, 22.378], [0.523, 8.732, 20.981], [0.524, 6.009, 20.789], [7.512, 3.482, 20.981], [0.598, 0.672, 18.368], [0.523, 7.265, 22.372], [2.272, 9.85, 21.274], [4.024, 6.005, 20.792], [2.571, 10.621, 14.755], [4.443, 0.864, 14.853], [7.801, 9.526, 13.387], [7.515, 2.015, 22.372], [9.275, 8.412, 22.803], [5.816, 10.16, 19.151], [7.646, 2.716, 18.136], [7.076, 7.127, 16.844], [0.812, 4.237, 17.388], [8.181, 0.454, 11.08], [9.252, 8.107, 16.354], [10.016, 1.774, 17.024], [4.11, 9.538, 17.488], [6.697, 9.364, 10.721], [4.173, 7.177, 16.843], [7.021, 5.298, 14.75], [3.161, 4.692, 13.315]]}, "run_times": ["melt and quench of 2 cells with the learned potential PET-MAD, 64 runs (154 atoms): 1,943 to 4,357 s each on 4 vCPUs (AMD EPYC, Intel Xeon).", "r²SCAN relaxation, 128 runs (154 atoms): 103 to 865 s each on 16 vCPUs (AMD EPYC, Intel Xeon).", "HSE06 single point, 4 runs (154 atoms): 361 to 417 s each on 16 vCPUs (AMD EPYC)."]}